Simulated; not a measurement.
{"film": "amorphous In–Ga–Zn oxide (In:Ga:Zn = 2:2:1)", "defect": "one added H", "series": "Added H atoms in amorphous In–Ga–Zn oxide (In:Ga:Zn = 2:2:1), from site to site", "method": "Plane-wave PAW DFT in our DFT code, at the one k-point (¼, ¼, ¼) and at the film's own fixed lattice. r²SCAN found the structures, with the middle of a smooth cutoff at 330 eV in the searches and then at 540 eV. HSE06, DD-PBE0 and HISS are single points at those structures, at 510 eV. DD-PBE0 has 1/ε∞ = 0.278 of exact exchange, by the film's calculated ε∞, and HISS is a double range-separated hybrid. An even number of electrons was relaxed without spin, and then tested for a lower magnetic state in r²SCAN, but in the hybrids only at saddles with a narrow gap. \"HSE06, relaxed\" is no single point, but has each structure converged again in HSE06. At each charge DFT relaxed starting structures about the site, and for a full shell that stayed there a learned potential proposed more. The lowest form at the site was taken, which needn't be the lowest in the cell. Where hops were searched, it then settled, step by step, into any lower minimum that it reaches with its electrons kept, either over less than 0.2 eV or, if that minimum is no hop away, by a way no higher than its lowest hop. Values are for the settled form unless they say otherwise. H was searched throughout one sphere, of radius 3.5 Å about an O, so its forms lie at different places. At +1 it's a hydroxyl. At −1 it was searched as H⁻ on metal, and separately as a hydroxyl beside two electrons that metals trap within 4.2 Å of the H, and a level takes the lower of those in each method unless it says otherwise. That second search mostly began by drawing two metals together as the O between them made way. It had no learned potential, hops or settling, so how fast its form arises is unknown, and charge 0 wasn't started from it. A hop moves an O or H by over 1.5 Å to another site, or changes what an H is bonded to. It keeps any trapped electrons at every minimum and saddle on its way, and in r²SCAN has a barrier back of at least 0.15 eV. Its barrier is r²SCAN's highest saddle over the start, with no zero-point energy or correction for images. Where it has several, those within 0.1 eV of that one were tested too, and some lower ones, as where its prefactor is large. Its rate adds the waiting time over any of them that lengthens the wait by a quarter or more in some method. An untested one may still be the slowest. A rate is along that one way, and counts no time in any minimum but the start. A hop's end may fall further. A single hop may be undone, so these aren't the activation energies of diffusion. Climbing-image nudged elastic bands (NEBs) ran towards the likeliest neighbouring minima. A saddle was sought at each hump, and any that converged was relaxed down both sides, until saddles, or NEBs with no hump, joined the two ends, or a few rounds had run. The lowest hops found are given, with each sort of end in turn. Rates are from harmonic transition-state theory with quantum modes and no thermal expansion, times Skodje and Truhlar's tunnelling factor for a parabolic barrier. A prefactor is one saddle's rate divided by exp(−barrier/kT), so it includes the zero-point energy, which the barrier leaves out. Every method's rate has r²SCAN's prefactor, in which any other mode within 15 cm⁻¹ of zero counts as 15. The modes are the whole cell's, at the lower cutoff. Structures and charges are r²SCAN's. In, Ga and Zn count as bonded to O within 2.65, 2.35 and 2.5 Å, and to H within 2.45, 2.2 and 2.25. A bond to O is broken or made if it passes that by 0.15 Å on both sides. Coordinates are in Å from the O, the vacant site, the H or the middle of two H.", "film's_making": "The film is modelled by 8 cubic, periodic and stoichiometric cells of 168 atoms, with no surface and no hydrogen of their own. A learned potential cooled each from a melt, at 10 K/ps from 1,900 to 700 K, at no pressure. r²SCAN relaxed the cells to zero pressure, though a cube keeps a shear stress of about 1 GPa, and aged them: it put a vacancy (neutral, and +2) or a proton at each O, or a hydride beside each metal atom, relaxed, undid that and relaxed again, and kept any form that was over 0.04 eV lower with no O–O or metal–metal bond. A wider search can still find lower ones. A sputtered or ALD film isn't made so, and its structure may differ.", "known_errors": "At 34 sites r²SCAN's search was repeated with twice the effort and another seed. Of their 50 lowest barriers, 37 stayed within 0.05 eV. The rest moved by a median of 24%, and three several-fold, mostly as the defect began in another form. At the full cutoff and with opposite finite differences, 12 hops' r²SCAN prefactors moved by 0.08 of a decade (root mean square; 20%), but the harmonic approximation itself wasn't tested. Converged again in cells eight times as large, in r²SCAN at the lower cutoff, 61 barriers moved by 0.10 eV (root mean square; 12% of their mean), and most where the defect rearranges the film widely. Nine more had saddles whose filled level lay over r²SCAN's conduction edge or within 0.3 eV of it, and at least four of those ionised. Even with their electrons kept at the defect, the nine fell by 25% on average (17% in HSE06 at those structures), and two by over 75%. At the same structures, 31 r²SCAN barriers differed in VASP by 0.05 eV (root mean square; 6%). Against the RPA at the same structures, 36 barriers of defects with H were on average 12% lower in r²SCAN, and 7 to 8% in HSE06 and DD-PBE0, while HISS's scattered by 12%. For 24 of bare vacancies, the root mean square difference was 5% in HSE06 and DD-PBE0, 10% in r²SCAN and 14% in HISS. ", "lab_check": "We found no measurement of single hops in a film, or of H⁻'s, so only H⁺'s long-range diffusion was tested. For H⁺ in crystalline In₂O₃, HSE06's diffusivity at 450 °C was 6 times the measured one, within our bar of 30 times, but its activation energy was 44% (0.21 eV) too high, which misses our bar of 25%. In amorphous InGaZnO₄, HSE06's diffusivity (a geometric mean of eight cells) was off from four measured ones by a factor of 12 (from the logarithms' root mean square), within the bar of 30, being about 12 times too low at 100 °C and 19 times too high at 400. Its activation energy was 54% (0.44 eV) over the slope through those four, which misses the bar of 25%, and the other methods' were 46 to 68% over. The search was widened after the first comparison, in which HSE06 had a factor of 14 and 61%. The four are from one study, by way of a later paper's figure, of films rich in H whose ratio we took to be 1:1:1, and don't lie on one line: deuterium's slope up to 200 °C is 0.89 eV, and H's from 300 °C is 1.29. In crystalline ZnO, where we set no bar as measured slopes disagree, HSE06's diffusivity at 300 °C was about 85 times two measured ones, which traps may lower. Models of films' anneals and transistors' drift that were built on like calculations have missed their tests against measurements.", "cell": {"atoms": "In28 Ga28 Zn14 O98", "side_Å": 12.92, "film's_density_g/cm³": 5.88}, "site": "cell 1, site 86, an O that was chosen at random, apart from its cell's others", "charges": [{"charge": "+1", "start": {"hydrogen_is": "a hydroxyl", "hydrogen": [{"nearest_O_Å": 0.986, "next_O_Å": 1.78, "between_those_O_Å": 2.75, "nearest_O's_metals": "In at 2.23 Å (6 O), In at 2.24 Å (5 O)", "Bader_charge_e": 0.61}]}, "search": "53 relaxations at neighbouring places, 116 NEBs and 130 saddles, after pooling with another search in this cell", "hops": [{"hop": "the proton moves to another O", "saddles_on_the_way": 2, "at_the_highest": "H turns on its O", "H_moves_Å": [2.5], "film's_change": {"furthest_move": "Zn by 1.96 Å", "move_over_0.5_Å": "1 Zn, 1 In and 5 O", "bonds_broken": "2 In–O and 2 Zn–O", "bonds_made": "3 In–O, 1 Ga–O and 2 Zn–O"}, "saddle": {"its_unstable_mode_moves_most": "H", "hydrogen": [{"nearest_O_Å": 0.963, "next_O_Å": 1.98, "between_those_O_Å": 2.6, "nearest_O's_metals": "In at 2.23 Å (6 O), In at 2.24 Å (5 O)", "Bader_charge_e": 0.53}], "atoms_within_3.5_Å_of_the_moving_H_xyz": "H 0.00 0.00 0.00; O 0.96 0.05 -0.10; O -1.20 0.42 -1.52; In 0.59 1.82 -1.44; Zn 0.07 -1.40 1.99; O -1.49 -0.34 1.95; In -2.55 -0.02 0.10; In 1.49 -1.92 -1.01; O 1.28 -2.60 1.05; O 0.34 3.18 0.09; O 1.80 -0.40 2.65; Ga -1.23 -0.71 -2.94; O 2.40 -0.52 -2.22; O -2.72 2.01 0.40; O 0.13 -1.91 -2.87; O -2.76 -2.08 -0.18", "imaginary_wavenumber_cm⁻¹": 320}, "end": {"hydrogen_is": "a hydroxyl", "hydrogen": [{"nearest_O_Å": 0.997, "next_O_Å": 1.63, "between_those_O_Å": 2.56, "nearest_O's_metals": "Ga at 1.95 Å (5 O), In at 2.25 Å (5 O), In at 2.57 Å (5 O)", "Bader_charge_e": 0.6}]}, "end_over_the_start_eV": {"r²SCAN": 0.76, "HSE06": 0.72, "DD-PBE0": 0.74, "HISS": 0.84}, "barrier_eV": {"r²SCAN": 0.99, "HSE06": 0.92, "DD-PBE0": 0.92, "HISS": 0.91, "HSE06, relaxed": 0.93}, "barrier's_range_across_methods": {"eV": 0.09, "percent_of_their_mean": 9}, "zero-point_change_eV": -0.01, "rates": {"100 °C": {"prefactor_THz": 6.3, "log10_of_the_rate_per_second": {"r²SCAN": -0.6, "HSE06": 0.3, "DD-PBE0": 0.4, "HISS": 0.5, "HSE06, relaxed": 0.2}, "range_in_decades": 1.1, "H's_rate_over_D's": 1.3}, "250 °C": {"prefactor_THz": 6.9, "log10_of_the_rate_per_second": {"r²SCAN": 3.3, "HSE06": 3.9, "DD-PBE0": 4.0, "HISS": 4.1, "HSE06, relaxed": 3.9}, "range_in_decades": 0.8, "H's_rate_over_D's": 1.2}, "400 °C": {"prefactor_THz": 7.4, "log10_of_the_rate_per_second": {"r²SCAN": 5.4, "HSE06": 5.9, "DD-PBE0": 6.0, "HISS": 6.1, "HSE06, relaxed": 5.9}, "range_in_decades": 0.6, "H's_rate_over_D's": 1.2}}, "notes": ["At the end, relaxing in HSE06 led to another structure, with a move of 1.0 Å, so that has no value."]}, {"hop": "the proton moves to another O", "saddles_on_the_way": 3, "H_moves_Å": [3.43], "film's_change": {"furthest_move": "Zn by 1.94 Å", "move_over_0.5_Å": "1 Zn, 1 In and 3 O", "bonds_broken": "1 In–O and 2 Zn–O", "bonds_made": "3 In–O, 1 Ga–O and 2 Zn–O"}, "saddle": {"its_unstable_mode_moves_most": "H", "hydrogen": [{"nearest_O_Å": 1.086, "next_O_Å": 1.36, "between_those_O_Å": 2.37, "nearest_O's_metals": "In at 2.08 Å (6 O), In at 2.14 Å (5 O), In at 2.27 Å (6 O)", "Bader_charge_e": 0.59}], "atoms_within_3.5_Å_of_the_moving_H_xyz": "H 0.00 0.00 0.00; O 0.76 -0.50 -0.59; O -0.39 0.59 1.16; In 1.74 1.09 0.70; In -0.18 -2.22 0.28; In -1.34 2.09 0.01; O 0.74 2.57 -0.40; O -2.80 0.40 -0.09; O -1.49 -1.93 -1.45; In 0.99 -0.68 -2.65; Zn -1.25 -0.33 2.64; O 2.26 -0.48 2.06; O -0.66 -2.28 2.33; Ga -2.88 -0.70 -1.53; O 1.82 -2.81 0.48; O -0.62 0.57 -3.32", "imaginary_wavenumber_cm⁻¹": 360}, "end": {"hydrogen_is": "a hydroxyl", "hydrogen": [{"nearest_O_Å": 0.972, "next_O_Å": 2.31, "between_those_O_Å": 2.52, "nearest_O's_metals": "In at 2.08 Å (6 O), In at 2.24 Å (6 O), In at 2.24 Å (6 O)", "Bader_charge_e": 0.56}]}, "end_over_the_start_eV": {"r²SCAN": 0.84, "HSE06": 0.75, "DD-PBE0": 0.74, "HISS": 0.7, "HSE06, relaxed": 0.76}, "barrier_eV": {"r²SCAN": 1.11, "HSE06": 1.01, "DD-PBE0": 1.0, "HISS": 0.97, "HSE06, relaxed": 1.03}, "barrier's_range_across_methods": {"eV": 0.14, "percent_of_their_mean": 13}, "zero-point_change_eV": -0.05, "rates": {"100 °C": {"prefactor_THz": 11.0, "log10_of_the_rate_per_second": {"r²SCAN": -1.9, "HSE06": -0.5, "DD-PBE0": -0.4, "HISS": -0.1, "HSE06, relaxed": -0.8}, "range_in_decades": 1.9, "H's_rate_over_D's": 2.4}, "250 °C": {"prefactor_THz": 6.8, "log10_of_the_rate_per_second": {"r²SCAN": 2.2, "HSE06": 3.1, "DD-PBE0": 3.2, "HISS": 3.5, "HSE06, relaxed": 2.9}, "range_in_decades": 1.3, "H's_rate_over_D's": 1.9}, "400 °C": {"prefactor_THz": 5.1, "log10_of_the_rate_per_second": {"r²SCAN": 4.4, "HSE06": 5.2, "DD-PBE0": 5.2, "HISS": 5.4, "HSE06, relaxed": 5.0}, "range_in_decades": 1.0, "H's_rate_over_D's": 1.7}}}, {"hop": "the proton moves to another O", "saddles_on_the_way": 4, "H_moves_Å": [3.47], "film's_change": {"furthest_move": "Zn by 1.95 Å", "move_over_0.5_Å": "1 Zn, 2 In and 7 O", "bonds_broken": "4 In–O and 2 Zn–O", "bonds_made": "4 In–O, 1 Ga–O and 2 Zn–O"}, "saddle": {"its_unstable_mode_moves_most": "H", "hydrogen": [{"nearest_O_Å": 1.172, "next_O_Å": 1.3, "between_those_O_Å": 2.41, "nearest_O's_metals": "In at 2.17 Å (5 O), In at 2.22 Å (6 O), In at 2.22 Å (5 O)", "Bader_charge_e": 0.6}], "atoms_within_3.5_Å_of_the_moving_H_xyz": "H 0.00 0.00 0.00; O -1.03 0.21 0.52; O 0.79 -0.38 -0.96; In -1.39 -1.31 -0.98; Ga 1.76 1.20 -1.47; In -0.73 2.40 0.67; O -0.33 -2.73 0.17; O 0.51 2.49 -1.17; In 1.81 -2.12 -0.29; O 2.57 -0.79 1.55; O -0.09 1.55 2.73; O -2.30 -0.01 -2.29; In -2.69 0.02 1.98; O 3.09 1.33 -0.23; In 1.80 0.74 2.75", "imaginary_wavenumber_cm⁻¹": 917}, "end": {"hydrogen_is": "a hydroxyl", "hydrogen": [{"nearest_O_Å": 0.988, "next_O_Å": 1.75, "between_those_O_Å": 2.72, "nearest_O's_metals": "Ga at 1.92 Å (4 O), In at 2.14 Å (6 O)", "Bader_charge_e": 0.6}]}, "end_over_the_start_eV": {"r²SCAN": 0.76, "HSE06": 0.72, "DD-PBE0": 0.73, "HISS": 0.81, "HSE06, relaxed": 0.72}, "barrier_eV": {"r²SCAN": 1.18, "HSE06": 1.19, "DD-PBE0": 1.21, "HISS": 1.31, "HSE06, relaxed": 1.2}, "barrier's_range_across_methods": {"eV": 0.13, "percent_of_their_mean": 11}, "zero-point_change_eV": -0.13, "rates": {"100 °C": {"prefactor_THz": 630.0, "log10_of_the_rate_per_second": {"r²SCAN": -1.2, "HSE06": -1.2, "DD-PBE0": -1.5, "HISS": -3.0, "HSE06, relaxed": -1.4}, "range_in_decades": 1.8, "H's_rate_over_D's": 4.6}, "250 °C": {"prefactor_THz": 180.0, "log10_of_the_rate_per_second": {"r²SCAN": 2.9, "HSE06": 2.8, "DD-PBE0": 2.6, "HISS": 1.6, "HSE06, relaxed": 2.7}, "range_in_decades": 1.3, "H's_rate_over_D's": 2.9}, "400 °C": {"prefactor_THz": 96.0, "log10_of_the_rate_per_second": {"r²SCAN": 5.1, "HSE06": 5.1, "DD-PBE0": 4.9, "HISS": 4.1, "HSE06, relaxed": 5.0}, "range_in_decades": 1.0, "H's_rate_over_D's": 2.3}}}], "notes": ["The search ended while the defect was still finding lower forms, so few of this one's hops were tried."]}, {"charge": "−1", "start": {"hydrogen_is": "H on metal", "hydrogen": [{"nearest_O_Å": 2.515, "its_metals": "In at 1.84 Å (5 O), In at 1.90 Å (5 O)", "Bader_charge_e": -0.42}]}, "search": "22 relaxations at neighbouring places, 12 NEBs and 20 saddles", "ionising": "It can give electrons to the conduction band, as it becomes a hydroxyl. In r²SCAN the lowest such way found has its top 0.77 eV over the start. That is only an upper bound, and has no rate, since the band lies well over its true edge at this k-point.", "hops": [{"hop": "H moves among the metals", "saddles_on_the_way": 1, "H_moves_Å": [2.79], "film's_change": {"furthest_move": "O by 0.81 Å", "move_over_0.5_Å": "2 O", "bonds_broken": "1 In–O", "bonds_made": "1 In–O"}, "saddle": {"its_unstable_mode_moves_most": "H", "hydrogen": [{"nearest_O_Å": 2.373, "its_metals": "In at 1.77 Å (5 O)", "Bader_charge_e": -0.35}], "atoms_within_3.5_Å_of_the_moving_H_xyz": "H 0.00 0.00 0.00; In 1.09 0.90 1.07; O -2.01 0.66 -1.07; O 2.31 -0.71 -0.02; O -0.77 1.97 1.29; In 1.34 -1.81 -1.76; O -0.77 -2.43 -1.35; O 0.38 -0.29 -2.88; In -1.30 2.64 -0.79; O 1.15 -0.71 2.73; In -1.66 -0.81 -2.46; In 1.86 -2.25 1.42; Zn -0.67 -1.46 2.83; O -0.21 -2.91 1.67; In -3.32 0.38 0.47; O -2.50 -0.62 2.25; O 2.52 1.56 -1.77; Zn -1.56 -3.09 0.30", "imaginary_wavenumber_cm⁻¹": 215}, "end": {"hydrogen_is": "H on metal", "hydrogen": [{"nearest_O_Å": 2.53, "its_metals": "Zn at 1.72 Å (4 O), In at 1.93 Å (5 O)", "Bader_charge_e": -0.43}]}, "end_over_the_start_eV": {"r²SCAN": 0.3, "HSE06": 0.28, "DD-PBE0": 0.26, "HISS": 0.19, "HSE06, relaxed": 0.31}, "barrier_eV": {"r²SCAN": 0.67, "HSE06": 0.73, "DD-PBE0": 0.74, "HISS": 0.82, "HSE06, relaxed": 0.77}, "barrier's_range_across_methods": {"eV": 0.15, "percent_of_their_mean": 19}, "zero-point_change_eV": -0.06, "rates": {"100 °C": {"prefactor_THz": 14.0, "log10_of_the_rate_per_second": {"r²SCAN": 4.1, "HSE06": 3.3, "DD-PBE0": 3.1, "HISS": 2.1, "HSE06, relaxed": 2.7}, "range_in_decades": 2.0, "H's_rate_over_D's": 1.5}, "250 °C": {"prefactor_THz": 11.0, "log10_of_the_rate_per_second": {"r²SCAN": 6.6, "HSE06": 6.0, "DD-PBE0": 5.9, "HISS": 5.2, "HSE06, relaxed": 5.6}, "range_in_decades": 1.4, "H's_rate_over_D's": 1.4}, "400 °C": {"prefactor_THz": 9.5, "log10_of_the_rate_per_second": {"r²SCAN": 8.0, "HSE06": 7.5, "DD-PBE0": 7.4, "HISS": 6.9, "HSE06, relaxed": 7.2}, "range_in_decades": 1.1, "H's_rate_over_D's": 1.3}}}, {"hop": "H moves among the metals", "saddles_on_the_way": 1, "H_moves_Å": [3.35], "film's_change": {"furthest_move": "O by 0.74 Å", "move_over_0.5_Å": "2 O", "bonds_broken": "1 In–O", "bonds_made": "2 In–O"}, "saddle": {"its_unstable_mode_moves_most": "H", "hydrogen": [{"nearest_O_Å": 2.175, "its_metals": "In at 1.69 Å (5 O), Ga at 1.97 Å (5 O), In at 2.31 Å (6 O)", "Bader_charge_e": -0.37}], "atoms_within_3.5_Å_of_the_moving_H_xyz": "H 0.00 0.00 0.00; In -1.18 -0.42 1.13; Ga 1.03 -1.19 -1.18; O 0.29 0.24 -2.14; O 2.17 0.22 -0.22; O -0.51 2.09 0.69; O -0.41 -2.21 -0.32; In 0.99 1.89 -0.89; Zn 1.92 -0.04 1.69; O 0.26 0.22 2.65; O -3.01 0.51 1.12; Zn 0.02 2.23 2.51; Ga -1.20 0.02 -3.21; O 2.59 -2.25 -0.59; O -1.24 -2.03 2.55", "imaginary_wavenumber_cm⁻¹": 306}, "end": {"hydrogen_is": "H on metal", "hydrogen": [{"nearest_O_Å": 2.149, "its_metals": "Zn at 1.75 Å (4 O), In at 1.86 Å (5 O), Ga at 1.89 Å (5 O)", "Bader_charge_e": -0.46}]}, "end_over_the_start_eV": {"r²SCAN": 0.9, "HSE06": 0.95, "DD-PBE0": 0.98, "HISS": 1.11, "HSE06, relaxed": 0.97}, "barrier_eV": {"r²SCAN": 1.31, "HSE06": 1.31, "DD-PBE0": 1.33, "HISS": 1.44, "HSE06, relaxed": 1.35}, "barrier's_range_across_methods": {"eV": 0.13, "percent_of_their_mean": 10}, "zero-point_change_eV": -0.02, "rates": {"100 °C": {"prefactor_THz": 3.3, "log10_of_the_rate_per_second": {"r²SCAN": -5.2, "HSE06": -5.2, "DD-PBE0": -5.5, "HISS": -7.0, "HSE06, relaxed": -5.8}, "range_in_decades": 1.8, "H's_rate_over_D's": 1.1}, "250 °C": {"prefactor_THz": 3.4, "log10_of_the_rate_per_second": {"r²SCAN": -0.1, "HSE06": -0.1, "DD-PBE0": -0.3, "HISS": -1.4, "HSE06, relaxed": -0.5}, "range_in_decades": 1.3, "H's_rate_over_D's": 1.1}, "400 °C": {"prefactor_THz": 3.5, "log10_of_the_rate_per_second": {"r²SCAN": 2.7, "HSE06": 2.7, "DD-PBE0": 2.6, "HISS": 1.7, "HSE06, relaxed": 2.4}, "range_in_decades": 1.0, "H's_rate_over_D's": 1.2}}}]}], "note_on_the_runs": "A run of rough relaxations has up to four, with the time of all and the steps of the longest.", "run_times": ["rough r²SCAN relaxations of a search, in our DFT code, 19 runs (169 atoms): 91 to 463 s each on 8 vCPUs (AMD EPYC).", "rough r²SCAN bands, with their saddles and descents, in our DFT code, 128 runs (169 atoms): 128 to 1,998 s each on 8 vCPUs (AMD EPYC, Intel Xeon).", "rough r²SCAN relaxations of a search, in our DFT code, 3 runs (169 atoms): 252 to 955 s each on 4 vCPUs (AMD EPYC, Intel Xeon).", "a rough r²SCAN saddle and its descents, in our DFT code (169 atoms): 564 s on 4 vCPUs (AMD EPYC 9755).", "r²SCAN saddle search and single point, in our DFT code, 6 runs (169 atoms): 190 to 364 s each on 8 vCPUs (AMD EPYC, AMD EPYC 9755).", "single points in HSE06, DD-PBE0, HISS, with the search for lower states, in our DFT code, 6 runs (169 atoms): 40 to 49 s each on one H100.", "HSE06 saddle search and single point, in our DFT code, 3 runs (169 atoms): 28 to 35 s each on one H100.", "r²SCAN relaxation and single point, in our DFT code, 5 runs (169 atoms): 168 to 236 s each on 8 vCPUs (AMD EPYC).", "HSE06 relaxation and single point, in our DFT code, 3 runs (169 atoms): 23 to 29 s each on one H100.", "the whole cell's rough r²SCAN force constants, by finite differences, in our DFT code, 5 runs (169 atoms): 181 to 215 s each on one H100.", "single points in HSE06, DD-PBE0, HISS, with the search for lower states, in our DFT code, 4 runs (169 atoms): 38 to 43 s each on one H200.", "HSE06 saddle search and single point, in our DFT code, 2 runs (169 atoms): 26 to 36 s each on one H200.", "HSE06 relaxation and single point, in our DFT code, 2 runs (169 atoms): 28 to 34 s each on one H200.", "the whole cell's rough r²SCAN force constants, by finite differences, in our DFT code, 3 runs (169 atoms): 174 to 183 s each on one H200.", "single points in r²SCAN, HSE06, DD-PBE0, HISS, with the search for lower states, in our DFT code, 2 runs (169 atoms): 41 to 43 s each on one H100."]}